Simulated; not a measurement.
{"formula": "Mn2Co2NiIrAl2", "space_group": "P-4m2", "property": "Bader charges", "method": {"name": "r²SCAN, with Bader's analysis of the density", "program": "our DFT code", "known_error": "In our tests on over 100 crystals, our DFT code's and VASP's mean charges of an element differed by 0.01 e in the median, and by about 0.3 e at most, in perchlorates, where our DFT code's match a calculation with all the electrons."}, "notes": ["Sites are numbered by element in the order of the structure's list, and are given only where an element's atoms differ by 0.05 e or more.", "A Bader charge is not an oxidation state: in a salt it's usually smaller, and in an alloy it also counts how the atoms share the space.", "Our own script averages the atoms' charges, and gives any maximum of the density on a bond between two like atoms of a non-metal or metalloid to those atoms.", "Electrons between the atoms, as in an electride, count as an atom's unless the density has a maximum there.", "The values leave out spin–orbit coupling.", "The remaining notes are on the crystal's structure and ground state.", "r²SCAN puts the magnetic metals Cr, Fe and Co too low in energy beside many of their compounds, so one that has been made can seem unstable, most of all where that element is among its competing phases.", "r²SCAN can give a metal moments that are too large, or that the real one lacks, and can choose the wrong order."], "structure": {"cell": {"a": 4.111, "c": 5.798}, "sites": [["Mn", "2g", 0, 0.5, 0.2415], ["Co", "1a", 0, 0, 0], ["Co", "1c", 0.5, 0.5, 0.5], ["Ni", "1b", 0.5, 0.5, 0], ["Ir", "1d", 0, 0, 0.5], ["Al", "2g", 0, 0.5, 0.7551]], "relaxed_in": "r²SCAN", "starting_structure": "a calculated one from the Open Quantum Materials Database"}, "values": {"mean_charges_e": {"Mn": 0.62, "Co": -0.72, "Ni": -1.25, "Ir": -2.48, "Al": 1.96}, "charges_of_unlike_sites_e": {"Co1": -0.86, "Co2": -0.57}, "mean_basin_volumes_Å3": {"Mn": 10.3, "Co": 14.0, "Ni": 15.7, "Ir": 23.0, "Al": 5.4}}, "ground_state": {"method": "r²SCAN", "program": "our DFT code", "energy_above_hull_meV_per_atom": 17, "magnetic_order": "ferromagnetic"}, "run_times": {"this_property": ["Our DFT code, r²SCAN single point with Bader charges (8 atoms, 864 k-points, spin-polarised): 2.0 min on 4 vCPUs (AMD EPYC)."]}}